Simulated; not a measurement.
{"formula": "C10H13BiI2O2", "space_group": "C2/c", "property": "band gap", "method": {"name": "HSE06, without phonons or spin–orbit coupling, but for the values that name the coupling", "program": "dft", "known_error": ""}, "notes": ["HSE06's band edges were sought on its k-mesh, at points where the ground state's bands lie at or near their edges, and where its own levels pointed to a narrower gap. So a place that symmetry doesn't fix is usually taken from those bands, and is only rough.", "The change that spin–orbit coupling makes to the gap is from HSE06 made self-consistent with it.", "Coordinates of k are in the reciprocal axes of the conventional cell."], "structure": {"cell": {"a": 15.158, "b": 11.847, "c": 8.618, "beta": 116.4}, "sites": [["H", "4e", 0, 0.1485, 0.25], ["H", "8f", 0.122, 0.0456, 0.5032], ["H", "8f", 0.1105, 0.1911, 0.1449], ["H", "8f", 0.1751, 0.3779, 0.2244], ["H", "8f", 0.2113, 0.1436, 0.1103], ["H", "8f", 0.225, 0.4428, 0.0938], ["H", "8f", 0.2184, 0.1816, 0.7839], ["C", "4e", 0, 0.0569, 0.25], ["C", "4e", 0, 0.8231, 0.25], ["C", "8f", 0.069, 0.0012, 0.8924], ["C", "8f", 0.0686, 0.1188, 0.8932], ["C", "8f", 0.1386, 0.1834, 0.0479], ["C", "8f", 0.2123, 0.363, 0.1427], ["Bi", "4e", 0, 0.6347, 0.25], ["O", "8f", 0.1508, 0.2956, 0.9953], ["I", "8f", 0.0976, 0.3523, 0.5066]], "relaxed_in": "r²SCAN+rVV10", "starting_structure": "a measured one from the Crystallography Open Database"}, "values": {"band_gap_eV": 3.61, "gap_type": "indirect", "valence_top_at": "zone-boundary point k = (0.5, 0.5, −0.5)", "conduction_bottom_at": "near k = (0.14, 0.43, 0.3)", "least_direct_gap_eV": 3.64, "least_direct_gap_at": "near k = (0.31, 0.53, −0.4)", "band_gap_with_spin_orbit_eV": 3.04, "gap_type_with_spin_orbit": "indirect, but nearly direct", "least_direct_gap_with_spin_orbit_eV": 3.06}, "ground_state": {"method": "r²SCAN+rVV10", "program": "dft", "energy_above_hull_meV_per_atom": 194, "band_gap_eV": 3.03, "band_gap_with_spin_orbit_eV": 2.53, "magnetic_order": "none"}, "notes_on_the_results": {"notes": ["At their nearest, the two edges' k-points lie 0.27 Å⁻¹ apart."]}, "run_times": {"this_property": ["HSE06 single point with band energies (56 atoms, 12 k-points, bands at 7 k-points): 37 s on 32 vCPUs (Intel Xeon).", "HSE06 single point with band energies (56 atoms, 9 k-points, bands at 5 k-points): 48 s on 16 vCPUs (Intel Xeon).", "HSE06+SOC single point with band energies (56 atoms, 9 k-points, bands at 5 k-points): 5.0 min on 32 vCPUs (Intel Xeon).", "Together these used 3.2 vCPU-hours."]}}